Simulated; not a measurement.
{"formula": "Cs3K3HgCl8", "space_group": "R-3m", "property": "effective masses", "method": {"name": "r²SCAN+rVV10 without spin–orbit coupling or phonons, as the bare bands' conductivity masses, averaged over each edge's carriers at 300 K", "program": "The DFT code and BoltzTraP2 26.3.1", "known_error": "We have no test on bands as narrow as its holes', whose masses depend strongly on the functional, and whose real carriers often hop as small polarons, while in our tests the electrons' masses of 12 semiconductors were 8% off HSE06's."}, "notes": ["A carrier's mass is the harmonic mean over directions.", "The distance to the next band is the least at one k-point, among the states within 0.1 eV of the edge.", "A density-of-states mass gives the effective density of states at 300 K, and can lie under the conductivity mass where a band isn't parabolic.", "Spin–orbit coupling on its heavy atoms can change the masses markedly.", "Values are capped at 50 mₑ. A heavier mass is only rough, and the interpolation's noise can make it far too light.", "Coordinates of k are in the reciprocal axes of the conventional cell.", "The remaining notes are on the crystal's structure and ground state.", "The gap of a halide in r²SCAN+rVV10 is typically 25 to 35% too narrow, by our tests."], "values": {"electron_mass_mₑ": 0.87, "electron_masses_by_direction_mₑ": {"in the ab plane": 0.84, "along c": 0.95}, "electron_density_of_states_mass_mₑ": 0.83, "effective_density_of_conduction_states_at_300_K_per_cm3": 1.9e+19, "conduction_bottom_at": "Γ", "distance_to_the_next_conduction_band_eV": 2.27, "hole_mass_mₑ": 26, "hole_masses_by_direction_mₑ": {"in the ab plane": 19, "along c": "over 50"}, "hole_density_of_states_mass_mₑ": 20, "effective_density_of_valence_states_at_300_K_per_cm3": 2.3e+21, "valence_top_at": "zone-boundary point k = (0, 0.5, 1)", "distance_to_the_next_valence_band_eV": 0.0}, "structure": {"cell": {"a": 8.918, "c": 23.65}, "sites": [["Cs", "9d", 0.5, 0, 0.5], ["K", "9e", 0.5, 0, 0], ["Hg", "3a", 0, 0, 0], ["Cl", "6c", 0, 0, 0.2604], ["Cl", "18h", 0.146, 0.854, 0.0645]], "relaxed_in": "r²SCAN+rVV10", "starting_structure": "a calculated one from the Alexandria database"}, "ground_state": {"method": "r²SCAN+rVV10", "program": "dft", "energy_above_hull_meV_per_atom": 50, "magnetic_order": "none"}, "notes_on_the_results": {"notes": ["Holes, whose edge lies at the zone-boundary point k = (0, 0.5, 1): 18.9 mₑ in the ab plane and 97 along c, with a harmonic mean of 25.9. Their density-of-states mass, with all bands and valleys, is 20.4 mₑ. At the edge's own wavevector, the next band lies 0.10 eV lower. Among the states within 0.1 eV of the edge, that vertical distance falls to zero.", "The interpolation failed our checks on a uniform k-mesh of 100 points, so these masses are from one of 320, with any finer points near the band edges."]}, "run_times": {"this_property": ["r²SCAN+rVV10 single point with band energies, 10 runs (15 atoms, 16 k-points): from 3 s (bands at 17 k-points) to 31 s (bands at 320 k-points) on 16 vCPUs, summing to 2.8 min.", "r²SCAN+rVV10 single point with band energies (15 atoms, 16 k-points, bands at 1 k-point): 8 s on 4 vCPUs (Intel Xeon).", "BoltzTraP2, band interpolation and Boltzmann transport, 2 runs (15 atoms, 3 bands): 3 s (107 irreducible k-points) and 4 s (322 irreducible k-points) on 4 vCPUs (AMD EPYC).", "Together these used 46 vCPU-minutes."]}}